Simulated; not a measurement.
{"formula": "PdSe2O5", "space_group": "C2/c", "property": "point defect", "of": {"defect": "O vacancy", "site": ["O", "8f", 0.1296, 0.2299, 0.1266]}, "method": {"name": "HSE06 supercell at one k-point, with the atoms held where r²SCAN+rVV10 left them after a search in PBEsol, and corrected for its size", "program": "VASP 6.6.1, with our DFT code for the band gap and the permittivities, and pydefect 0.10.1 for the correction", "known_error": "Seven anion vacancies' levels were 0.5 eV from measured ones on average."}, "notes": ["VASP then ran HSE06 on one of the defect's structures and on the perfect cell, with the atoms held. Those are the states that were stable in r²SCAN or might become so, and the hybrid hasn't tested any other charge. The valence-band top is the perfect cell's highest level, moved by r²SCAN's step from its k-point to the true top, and the gap of 2.9 eV is HSE06's by our DFT code.", "In such a compound of Pd, HSE06's gap may be too wide as well as too narrow, and the levels' depths err with it.", "The remaining notes are on the crystal's structure and ground state.", "In our tests on compounds of Rh, Ir, Pd, Pt or Au with oxygen or a halogen, the gap in r²SCAN+rVV10 was typically 30 to 50% narrower than HSE06's, which may itself be too wide."], "caution": "Some of these results are doubtful; see the notes after them.", "structure": {"cell": {"a": 12.172, "b": 5.598, "c": 7.065, "beta": 107.59}, "sites": [["Pd", "4a", 0, 0, 0], ["Se", "8f", 0.1397, 0.4115, 0.3208], ["O", "4e", 0, 0.5509, 0.25], ["O", "8f", 0.1296, 0.2299, 0.1266], ["O", "8f", 0.1292, 0.2314, 0.5076]], "relaxed_in": "r²SCAN+rVV10", "starting_structure": "a measured one from the Crystallography Open Database"}, "values": {"host_band_gap_eV": 2.85, "stable_charges": [0], "further_charges_may_be_stable": true, "transition_levels": []}, "ground_state": {"method": "r²SCAN+rVV10", "program": "our DFT code", "energy_above_hull_meV_per_atom": 0, "magnetic_order": "none"}, "notes_on_the_results": {"notes": ["Charges from +2 to 0 were calculated, in a supercell of 80 atoms whose images lie 10.4 Å apart. There, at one mean-value k-point, away from Γ, VASP relaxed eight defect structures with PBEsol, and then, with r²SCAN+rVV10, the best at each charge that the defect held. A relaxation stops, often at its first step in the second functional, once it is predicted to gain under 4 meV more in the first or 8 meV in the second, and that gain is counted. One that runs out of steps may have up to 50 meV left. The size correction (after Kumagai and Oba) uses a static permittivity of 5.7 to 8.3 by axis. Of three sites it is on the one that is lowest at a charge of +2, by 0.18 and 0.28 eV in PBEsol. Its other charges were started only there, and on another site its levels may differ.", "The defect is neutral at every Fermi level, with no level found in the gap. No positive state was found to be stable in the gap. No negative state was found to be stable in the gap.", "Counting from the valence-band top, the study from r²SCAN+rVV10's energies, in the same gap, has no level in the gap.", "At a charge of 0, its nearest Se (at first 1.68 Å away) moves about 0.8 Å inwards, and its nearest Pd (at first 2.02 Å away) moves about 0.05 Å outwards.", "At a charge of 0, HSE06 leaves a force of 0.8 eV/Å, net of any in the perfect cell, on an atom, so that state might gain up to some tenths of an eV by relaxing.", "No run was made at a negative charge, since the search stops where PBEsol shows no level of the defect's own for more electrons, so such a state isn't ruled out."]}, "run_times": {"this_property": ["Our DFT code, r²SCAN single point, 2 runs (16 atoms): 14 s (48 k-points) and 14 s (200 k-points) on 4 vCPUs.", "Our DFT code, r²SCAN single point with band energies (16 atoms, 48 k-points, bands at 88 k-points): 10 s on 16 vCPUs (AMD EPYC).", "Our DFT code, r²SCAN single point with band energies, 2 runs (16 atoms): 13 s (48 k-points, bands at 26 k-points) and 14 s (108 k-points, bands at 4 k-points) on 4 vCPUs.", "Our DFT code, HSE06 single point with band energies (16 atoms, 75 k-points, bands at 2 k-points): 1.8 min on 16 vCPUs (AMD EPYC).", "Our DFT code, r²SCAN DFPT Γ-point phonons, permittivity and Born charges with their ground state (16 atoms, 120 k-points, further k-points of its own for the field's response): 1.9 min on 16 vCPUs (AMD EPYC).", "pydefect, finite-size charge corrections, 5 runs: 2 to 3 s each on 4 vCPUs (AMD EPYC), summing to 14 s.", "Its runs, timed or not, include those on the perfect crystal, and the semilocal search for the defect's structures."]}}